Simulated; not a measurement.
{"formula": "Mo12CoSi3", "space_group": "Pmmm", "property": "orbital make-up of the electronic states", "method": {"name": "r²SCAN, with Löwdin's projections of the states", "program": "our DFT code", "known_error": "In our tests on 61 crystals, our DFT code and VASP agreed within 0.05 eV on a centre and 1 point on a share nine times in ten, but another choice of orbitals often changes a share by 10 to 60% of itself, and typically moves a centre by 0.1 eV, or by 0.3 for an early metal's d and 0.7 for a metal's p."}, "notes": ["Our DFT code projects the states on free atoms' orbitals, made orthogonal by Löwdin's method, and our own script averages over energy, so counts and shares are approximate.", "A shell's centre is the mean energy of the middle 80% of its filled states, over all its element's atoms, and its marks are the means around their 10% and 90% points. Its count includes its share of the bonds, so a formally empty shell has one too.", "Energies are from the Fermi level, and states are counted down to −12 eV, or −17 for Mo 4d and Si 3p. A shell may have gaps between its marks, so its centre is a mean and needn't be a level. Weight in a distant band can pull a mark far out, and the centre too.", "Densities of states are of both spins, and are converged to about 5%, except beside narrow peaks and in dips. Those at the Fermi level are averaged over about 0.1 eV, so beside a steep edge they take in its tail.", "The rest of the states lies in shells that aren't named, such as most elements' outer s, or in no orbital, as between the atoms. Most metals' empty p shells aren't projected on, so their neighbours' counts and shares take in part of that weight.", "The remaining notes are on the crystal's structure and ground state.", "r²SCAN puts the magnetic metals Cr, Fe and Co too low in energy beside many of their compounds, so one that has been made can seem unstable, most of all where that element is among its competing phases.", "r²SCAN can give a metal moments that are too large, or that the real one lacks, and can choose the wrong order."], "structure": {"cell": {"a": 4.892, "b": 4.875, "c": 9.761}, "sites": [["Mo", "2i", 0.248, 0, 0], ["Mo", "2j", 0.2511, 0, 0.5], ["Mo", "2r", 0, 0.5, 0.1259], ["Mo", "2r", 0, 0.5, 0.3751], ["Mo", "4v", 0.5, 0.2485, 0.2484], ["Co", "1f", 0.5, 0.5, 0], ["Si", "1h", 0.5, 0.5, 0.5], ["Si", "2q", 0, 0, 0.2494]], "relaxed_in": "r²SCAN", "starting_structure": "a calculated one, made by putting other elements into a structure from the Materials Project or the Crystallography Open Database and relaxing it with the learned potential PET-OMat"}, "values": {"filled_shells": {"Mo 4d": {"electrons_per_atom": 5.3, "centre_eV": -3.0, "lower_mark_eV": -5.3, "upper_mark_eV": -0.9}, "Co 3d": {"electrons_per_atom": 7.6, "centre_eV": -2.55, "lower_mark_eV": -4.2, "upper_mark_eV": -0.6}, "Si 3p": {"electrons_per_atom": 2.8, "centre_eV": -4.35, "lower_mark_eV": -6.0, "upper_mark_eV": -1.6}}, "states_at_the_fermi_level_per_eV_per_atom": 0.52, "mean_states_per_eV_per_atom_in_ranges_from_the_fermi_level": {"−1.5 to 0 eV": 0.7, "−0.3 to 0 eV": 0.55, "0 to 0.3 eV": 0.54, "0 to 1.5 eV": 0.65}, "shares_at_the_fermi_level_percent": {"Mo 4d": 70, "Co 3d": 18, "Si 3p": 5, "the rest": 7}, "states_at_the_fermi_level_per_eV_per_atom_of_its_element": {"Mo 4d": 0.48, "Co 3d": 1.53, "Si 3p": 0.13}}, "ground_state": {"method": "r²SCAN", "program": "our DFT code", "energy_above_hull_meV_per_atom": 25, "magnetic_order": "antiferromagnetic"}, "notes_on_the_results": {"notes": ["Within 1.5 eV of the Fermi level the density of states, per eV and atom and averaged over about 0.1 eV, is highest (1.03) at the upper end of that range. Within 1.5 eV of the Fermi level it is lowest (0.48) at −0.65 eV."]}, "run_times": {"this_property": ["Our DFT code, r²SCAN single point with density of states (32 atoms, 6×6×6 k-mesh, 10×10×10 k-mesh for the density of states, spin-polarised): 3.9 min on 16 vCPUs (AMD EPYC)."]}}